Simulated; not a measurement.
{"formula": "Ba6Au3O", "space_group": "Cmc2_1", "property": "band gap", "method": {"name": "HSE06, without phonons or spin–orbit coupling", "program": "dft", "known_error": "In our tests HSE06 closed several narrow gaps, of up to 0.3 eV, and an optical one of 0.75 eV. A zero can also be false where the real crystal has a lower symmetry."}, "notes": ["The calculation keeps the crystal's symmetry, so it could miss a gap that needs orbitals or charges to order, or atoms to pair."], "values": {"band_gap_eV": 0.0, "band_gap_with_spin_orbit_eV": null}, "structure": {"cell": {"a": 12.76, "b": 16.092, "c": 7.707}, "sites": [["Ba", "4a", 0, 0.0521, 0], ["Ba", "4a", 0, 0.2161, 0.4264], ["Ba", "8b", 0.1536, 0.2673, 0.952], ["Ba", "8b", 0.1652, 0.4769, 0.4392], ["Au", "4a", 0, 0.3931, 0.7184], ["Au", "8b", 0.1722, 0.1036, 0.6595], ["O", "4a", 0, 0.2005, 0.0988]], "relaxed_in": "r²SCAN", "starting_structure": "a calculated one from the Alexandria database"}, "ground_state": {"method": "r²SCAN", "program": "dft", "energy_above_hull_meV_per_atom": 19, "band_gap_eV": 0.0, "band_gap_with_spin_orbit_eV": 0.0, "magnetic_order": "none"}, "notes_on_the_results": {"notes": ["HSE06 with spin–orbit coupling wasn't run, since so plain a metal would have no gap with it either."]}, "run_times": {"this_property": ["HSE06 single point with band energies (20 atoms, 8 k-points, bands at 9 k-points): 65 s on 32 vCPUs (AMD EPYC)."]}}